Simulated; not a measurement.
{"formula": "La4ScZn", "space_group": "P4/mmm", "property": "optical response and colour of a metal", "method": {"name": "r²SCAN", "program": "dft", "known_error": "In our tests on 21 metals, its reflectance near 633 nm missed the measured one by 4 percentage points in the median, but by 19 to 28 in copper, TiN and AuAl₂, and in an earlier test by 38 in VN."}, "notes": ["The spectrum is that of independent particles, without local fields or spin–orbit coupling. The free electrons' damping isn't calculated, but taken as 0.1 eV. The transitions between bands are smeared by 0.1 eV, and their lifetimes, which would smooth peaks and dips, are left out.", "A reflectance is a flat surface's at normal incidence, and the colour is that of its mirror reflection in daylight. They and ε are means over polarisations. The film is free-standing and has that mean ε, and the sunlight is AM1.5G. The sphere is far smaller than the wavelength, and a value for a range is a mean over photon energy.", "These are the figures of the magnetic order that is given, and can change much with that order. The plasma energy and colour can be far off if the moments are false. r²SCAN misplaces the f levels of La, so the transitions from or to them are unreliable.", "The lowest plasmon is taken as the first energy at which ε₁ rises through zero with an ε₂ under 2, or under 5 if that zero is sharp. The strongest peak of energy loss can lie far higher. Over 8 eV ε₁ often grazes zero, so the plasmon can be many eV wide, and another zero could have counted. Its energy hasn't been tested against measurement.", "The remaining notes are on the crystal's structure and ground state.", "r²SCAN can give a metal moments that are too large, or that the real one lacks, and can choose the wrong order."], "structure": {"cell": {"a": 3.742, "c": 13.735}, "sites": [["La", "2g", 0, 0, 0.3658], ["La", "2h", 0.5, 0.5, 0.172], ["Sc", "1a", 0, 0, 0], ["Zn", "1d", 0.5, 0.5, 0.5]], "relaxed_in": "r²SCAN", "starting_structure": "a calculated one from the Alexandria database"}, "values": {"unscreened_plasma_energy_of_free_electrons_eV": 3.4, "least_unscreened_plasma_energy_over_polarisations_eV": 2.19, "polarisation_of_plasmon_and_onset": "across c", "lowest_plasmon_eV": 10.59, "interband_onset_eV": null, "reflectance_percent": {"450 nm": 64, "550 nm": 66, "633 nm": 66, "650 nm": 66}, "permittivity_at_633_nm": {"ε1": -10, "ε2": 23}, "interband_ε2": {"0.5 eV": 58, "0.75 eV": 51, "1 eV": 39, "1.25 eV": 39, "1.5 eV": 33, "2 eV": 22, "3 eV": 9.2, "5 eV": 4.0}, "plasmonic_quality_−ε1/ε2_at_633_nm": 0.44, "colour_CIELAB": {"L*": 85, "a*": -1, "b*": 2, "C*": 2}, "sunlight_absorbed_by_an_opaque_piece_percent": 35, "daylight_through_a_10_nm_film_percent": 21, "width_of_hyperbolic_range_eV": 0.0, "absorption_of_a_small_sphere_in_water_um2_per_um3": {"400 to 700 nm": 17, "700 to 1350 nm": 4.0}, "mean_interband_ε2_from_800_to_2500_nm": 43}, "ground_state": {"method": "r²SCAN", "program": "dft", "energy_above_hull_meV_per_atom": 55, "magnetic_order": "ferrimagnetic"}, "notes_on_the_results": {"notes": ["The free electrons' plasma energy is 3.40 eV (3.9 across c and 2.2 along c). The plasmon is given for light polarised across c, where the crystal conducts best. That polarisation's ε₁ first rises through zero at 1.02 eV, but with an ε₂ of 38 that is too damped to count as a plasmon. The lowest zero that is sharp, or has little loss, is the plasmon at 10.59 eV.", "For light polarised across c, the ε₂ of the transitions between bands is already over 1 at 0.3 eV, the lowest energy that is looked at, so no onset is given. A clear window, in which it stays under 1 just above the plasmon, is looked for only where the plasmon lies under 5 eV.", "The absorption of a small sphere of it in water has no strong, clear peak between 0.5 and 5 eV, but rises to 133 μm² per μm³ by 5 eV. The sphere's plasmon needs ε₁ near −3.5 and a small ε₂.", "From 0.42 eV to 0.85 eV, ε₁ is negative for one polarisation and positive for another, and that is the widest of several such stretches. But to count as hyperbolic it has to be larger in size than ε₂ in both, and no such range is 0.05 eV wide. Within that stretch it comes nearest at 0.61 eV, where ε is −19 + 57i across c and 20 + 59i along c."]}, "run_times": {"this_property": ["r²SCAN single point with independent-particle optics (6 atoms, 676 k-points, 141 bands, k·p interpolation between the k-points, spin-polarised): 2.0 min on 4 vCPUs (AMD EPYC)."]}}